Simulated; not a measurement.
{"formula": "Sc4Pt", "space_group": "I4/m", "property": "electric field gradients and quadrupole couplings", "method": {"name": "r²SCAN", "program": "dft", "known_error": "These runs use the DFT code's usual PAW data, as the ground state did."}, "notes": ["The gradients are for atoms at rest. Vzz is the tensor's principal value of largest size. A coupling is the size of eQVzz/h, for the isotope's tabulated quadrupole moment Q (Stone, IAEA, INDC(NDS)-0833, 2021).", "Spin–orbit coupling is left out, which can move the gradients at and beside Pt. In our tests it moved some heavy elements' by next to nothing, and Bi's in Bi₂Se₃ by over half.", "We haven't compared a gradient at Pt with measurement, so the known error doesn't cover it.", "The gradients are those of the magnetic state, whose order, uneven filling of the orbitals or slight distortion can give a site a gradient or an asymmetry that the structure's symmetry forbids. Where it makes a site's atoms differ, the largest is given. An NQR line leaves out the hyperfine field of that order, which would split it."], "caution": "Some of these results are doubtful; see the notes after them.", "structure": {"cell": {"a": 8.059, "c": 3.377}, "sites": [["Sc", "8h", 0.2332, 0.4208, 0], ["Pt", "2a", 0, 0, 0]], "relaxed_in": "r²SCAN", "starting_structure": "a calculated one from the Alexandria database"}, "values": {"sites": {"Sc": {"Vzz_1e21_V_per_m2": 2.09, "asymmetry": 0.22, "isotope": "45Sc", "quadrupole_coupling_size_MHz": 11.1, "highest_NQR_line_MHz": 2.37}, "Pt": {"Vzz_1e21_V_per_m2": 11.6, "asymmetry": 0.0, "Vzz_axis": "along c"}}}, "ground_state": {"method": "r²SCAN", "program": "dft", "energy_above_hull_meV_per_atom": 77, "magnetic_order": "antiferromagnetic"}, "notes_on_the_results": {"notes": ["By Löwdin's projections in the DFT code, Pt's d orbitals hold 9.00 electrons, and dxy + dx²−y² − (dxz + dyz)/2 − dz² is −0.05, with z along the axis of Vzz. These counts move charge from anions to cations, so they compare only between sites with like neighbours, and to about 0.03 electron. A positive imbalance makes Vzz more positive, but uneven p orbitals, which aren't counted, often outweigh it.", "The gradient at Pt is what is left of large parts that cancel.", "At Sc, a coarser mesh of k-points may change the gradient by up to a quarter, or by 0.04 × 10²¹ V/m² where it is small.", "The remaining notes are on the crystal's structure and ground state.", "DFT often gives a metal weak moments that the real one lacks, so this one's may not be real."]}, "run_times": {"this_property": ["r²SCAN single point with electric field gradients (10 atoms, 1,700 k-points, spin-polarised): 3.3 min on 16 vCPUs (Intel Xeon).", "r²SCAN single point with electric field gradients on a coarser k-mesh as a check (10 atoms, 832 k-points, spin-polarised): 72 s on 16 vCPUs (Intel Xeon).", "r²SCAN single point, 2 runs (10 atoms, 648 k-points, spin-polarised): 59 to 69 s each on 16 vCPUs (AMD EPYC).", "Together these used 1.8 vCPU-hours."]}}